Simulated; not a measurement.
{"formula": "CoCl2·2H2O", "space_group": "C2/m", "property": "magnetic ordering temperature, exchange couplings and magnons", "method": {"name": "r²SCAN+U+rVV10 (U = 2.3 eV on Co) fit to collinear orders' energies, with a classical Monte Carlo", "program": "The DFT code and UppASD 6.0.2", "known_error": "On oxides and fluorides with a U it was mostly too low, and came within a quarter of the measured ordering temperature for 7 of 9 in our first test but only 1 of 11 in a second, where it gave 0.1 to 2 times the measured one, and it was far too high for a ferromagnetic iodide."}, "notes": ["The couplings are from the energies of collinear orders, with the relaxed crystal held. 18 runs were made, in cells of up to 36 atoms. The k-meshes have 24 to 48 points.", "The magnons are from linear spin-wave theory without anisotropy.", "The Curie–Weiss temperature is much rougher than an ordering temperature, and can have the wrong sign where couplings compete.", "A coupling's neighbours are the number of such pairs that an atom of its first site has, on average.", "With the same couplings, quantum spins S would have mean-field and Curie–Weiss temperatures (S + 1)/S times as large as these classical ones.", "With a U the couplings and magnons may still be too strong. Classical spins order too low, which can hide that in the temperature.", "The remaining notes are on the crystal's structure and ground state.", "In our tests on oxides, the gap in r²SCAN with a U missed measured ones by 0.5 eV on average, and was about as often too wide as too narrow.", "r²SCAN+U+rVV10 can choose the wrong magnetic order, or give one to a crystal that really has none."], "structure": {"cell": {"a": 7.231, "b": 8.457, "c": 3.51, "beta": 97.61}, "sites": [["Co", "2a", 0, 0, 0], ["O", "4g", 0, 0.2395, 0], ["H", "8j", 0.09, 0.3074, 0.1532], ["Cl", "4i", 0.2419, 0, 0.5619]], "relaxed_in": "r²SCAN+U+rVV10 (U = 2.3 eV on Co)", "starting_structure": "a measured one from the Crystallography Open Database"}, "values": {"neel_temperature_K": 12, "mean_field_temperature_K": 24, "curie_weiss_temperature_K": 9.6, "model_keeps_the_order": true, "magnon_bandwidth_meV": 8.4, "fastest_magnon_speed_km_per_s": 0.95, "slowest_magnon_speed_km_per_s": 0.42, "mean_spins_with_what_they_induce_μB": {"Co": 3.0}, "chief_couplings": [{"pair": "Co–Co", "distance_Å": 3.51, "neighbours": 2, "spins": "parallel", "J_meV": 2.67}, {"pair": "Co–Co", "distance_Å": 5.56, "neighbours": 4, "spins": "opposed", "J_meV": -0.03}, {"pair": "Co–Co", "distance_Å": 6.32, "neighbours": 4, "spins": "opposed", "J_meV": -0.37}, {"pair": "Co–Co", "distance_Å": 6.83, "neighbours": 4, "spins": "opposed", "J_meV": -0.06}, {"pair": "Co–Co", "distance_Å": 7.02, "neighbours": 2, "spins": "parallel", "J_meV": -0.42}, {"pair": "Co–Co", "distance_Å": 7.23, "neighbours": 2, "spins": "parallel", "J_meV": -0.09}]}, "measured": ["The measured magnetic order is antiferromagnetic, at low temperature (quoted by Barton et al., arXiv:1304.5000, 2013).", "The measured Néel temperature is 17.2 K (quoted by Hansen et al., Nature Communications, 2022).", "A real order can be non-collinear, or repeat over a longer distance than any of the few arrangements that are calculated."], "ground_state": {"method": "r²SCAN+U+rVV10", "program": "dft", "energy_above_hull_meV_per_atom": 2, "magnetic_order": "antiferromagnetic"}, "notes_on_the_results": {"notes": ["They are fitted to E = −Σ J e·e over pairs of unit vectors, so a positive J favours parallel spins. There are 6 couplings, out to 7.2 Å, which take in those of longer bonds. The fit misses the energies by 0.04 meV per spin, where those energies span 7.1 meV per spin.", "All of one atom's couplings add up to: Co +6.19 meV. In such a sum each counts as positive where it favours this order. In the model, parallel spins lie 1.9 meV per spin above this order, with the structure held.", "In the model this order is stable against every small turn, so no spiral, canting or other order lies lower."]}, "run_times": {"this_property": ["r²SCAN+U+rVV10 single point, 16 runs (spin-polarised): from 6 s (18 atoms, 48 k-points) to 13 s (36 atoms, 30 k-points) on 16 vCPUs (AMD EPYC), summing to 2.6 min.", "r²SCAN+U+rVV10 single point, 2 runs (18 atoms, 45 k-points, spin-polarised): 14 s each on 4 vCPUs (AMD EPYC).", "UppASD, classical Heisenberg Monte Carlo temperature scan with the model's ground state and spin waves (2 spins and 18 couplings per cell, supercells of some thousands of spins): 24 s on 16 vCPUs (AMD EPYC).", "Together these used 50 vCPU-minutes."]}}